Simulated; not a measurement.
{"formula": "Na2TcO4", "space_group": "Fd-3m", "property": "relaxed structure and formation energy", "method": {"name": "r²SCAN", "program": "dft", "known_error": "On oxides and halides in our tests, it missed measured formation enthalpies by 0.07 eV per atom and volumes by 1% on average. Its competing phases and elements may have used any of our builds. Put on one zero, their energies agreed within 0.13 meV per atom in nine of ten, but about one magnetic run in fifty ended in another state."}, "notes": ["A learned potential took the relaxation's first steps, and DFT finished it. No distortion of lower symmetry was looked for, except any that an order of spins or orbitals brings, so the crystal may be unstable against one.", "The hull is built from a list of measured and predicted phases of these elements, in the same method. Most of those were relaxed by a learned potential and then loosely by DFT, which in a few left the potential's cell as it was.", "In our tests the cohesive energies of 22 transition metals missed by 0.4 eV per atom on average, and a compound carries its elements' errors in proportion.", "The density takes Tc's mass number as 98.", "The formation energy is relative to bcc Na, hcp Tc and O₂ molecules.", "Our list of phases has no other structure of this formula, so none was compared.", "Technetium has no stable isotope, so this crystal is radioactive.", "Without a U, r²SCAN can turn an insulating oxide or halide with moments into a metal.", "r²SCAN can give a metal moments that are too large, or that the real one lacks, and can choose the wrong order."], "caution": "Some of these results are doubtful; see the notes after them.", "structure": {"origin_choice": 2, "cell": {"a": 9.049}, "sites": [["Na", "16c", 0, 0, 0], ["Tc", "8b", 0.375, 0.375, 0.375], ["O", "32e", 0.262, 0.262, 0.262]], "relaxed_in": "r²SCAN", "before_relaxation": {"source": "a calculated one from the Alexandria database", "space_group": "Fd-3m", "origin_choice": 2, "cell": {"a": 9.216}, "sites": [["Na", "16c", 0, 0, 0], ["Tc", "8b", 0.375, 0.375, 0.375], ["O", "32e", 0.2624, 0.2624, 0.2624]]}}, "values": {"formation_energy_eV_per_atom": -1.789, "energy_above_hull_meV_per_atom": 0, "cohesive_energy_eV_per_atom": 4.61, "band_gap_eV": 0.0, "states_at_fermi_level_per_eV_per_atom": 0.39, "unenhanced_sommerfeld_coefficient_mJ_per_K2_per_mol_of_atoms": 0.92, "density_g_per_cm3": 3.73, "volume_Å3_per_atom": 13.23, "magnetic_order": "ferromagnetic", "kind_of_order_is_decided_in_this_method": true, "net_moment_μB_per_formula_unit": 1.0, "dimensions_of_bonding": 3, "is_polar": false, "nearest_neighbours_Å": {"Tc–O": 1.77, "Na–O": 2.38}, "neighbours": {"Na": "6 O at 2.38 Å [NaO₆ octahedron, angles 85 to 95°]", "Tc": "4 O at 1.77 Å [TcO₄ tetrahedron]", "O": "1 Tc at 1.77 Å and 3 Na at 2.38 Å"}, "shortest_distances_of_other_pairs_Å": {"Na–Na": 3.2, "Na–Tc": 3.75, "Tc–Tc": 3.92}, "lowest_mixture_of_other_formulas": [{"formula": "Na3Tc2O8", "space_group": "C2/m", "share_of_atoms": 0.464, "formation_energy_eV_per_atom": -1.784, "structure_is_from": "Alexandria"}, {"formula": "Na3TcO5", "space_group": "P3_121", "share_of_atoms": 0.321, "formation_energy_eV_per_atom": -1.768, "structure_is_by_analogy": true}, {"formula": "Na2TcO3", "space_group": "C2/m", "share_of_atoms": 0.214, "formation_energy_eV_per_atom": -1.815, "structure_is_by_analogy": true}], "energy_above_that_mixture_meV_per_atom": -3}, "notes_on_the_results": {"notes": ["The states at the Fermi level are averaged over about 0.1 eV. Its bands overlap so little that this average may be what gives it most of them, so they and the Sommerfeld coefficient are only rough.", "Through its 6 O, Na shares edges with 6 Na, and corners with 6 Tc. Through its 4 O, Tc shares corners with 12 Na.", "The relaxed crystal is itself among the listed phases, one from Alexandria.", "The Tc ions lie on a symmetry axis and, by a rough count from the net moment, may have their d level partly filled. Uniform strains that split it led to no clearly lower state, but no run started from a Jahn–Teller distortion that alternates from ion to ion. So r²SCAN could have missed a gap that needs such a distortion, or an order of the orbitals or charges.", "Any gap is under 0.05 eV, as the valence and conduction bands touch or nearly do."]}, "run_times": {"relaxation_and_ground_state": ["The learned potential PET-MAD, first guess at the structure, which DFT may not use (14 atoms): 22 s on 4 vCPUs (Intel Xeon).", "r²SCAN single point, 14 runs (14 atoms): from 7 s (6×6×6 k-mesh, light settings) to 17 s (8×8×8 k-mesh, spin-polarised) on 4 vCPUs (Intel Xeon), summing to 3.1 min.", "r²SCAN single point, 3 runs (28 atoms, 108 k-points, spin-polarised, light settings): 8 to 20 s each on 16 vCPUs (Intel Xeon), summing to 36 s.", "r²SCAN relaxation, 4 runs (14 atoms, spin-polarised): from 6 s (6×6×6 k-mesh, 2 steps) to 18 s (8×8×8 k-mesh, 2 steps) on 16 vCPUs (Intel Xeon), summing to 49 s.", "r²SCAN single point with band energies, 2 runs (14 atoms, 8×8×8 k-mesh, spin-polarised): 8 s (bands at 8 k-points) and 16 s (bands at 71 k-points) on 16 vCPUs (Intel Xeon).", "Together these used 43 vCPU-minutes."]}}